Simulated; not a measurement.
{"formula": "Tl2CdSnSe4", "space_group": "I-42m", "property": "relaxed structure and ground state", "method": {"name": "PBE0", "program": "dft", "in_general": "The crystal is relaxed with density functional theory in a plane-wave PAW code, using PBE0, a hybrid functional with a quarter of exact exchange, with spin. DFT starts from a learned potential's guess (PET-MAD or PET-OMat) where that lies near the starting structure, and from the starting structure too where the guess goes far. A few collinear magnetic orders are tried wherever a moment survives, and the relaxation keeps the starting symmetry unless such an order lowers it. All this is at 0 K, for perfectly ordered crystals, without zero-point energy, spin–orbit coupling, a Hubbard U or long-range dispersion forces. Here r²SCAN relaxes each crystal first and searches its magnetic orders. PBE0 then relaxes it again on a coarser k-mesh, and its energy is corrected to the usual mesh by the change that r²SCAN shows between the two. In HSE06, where we tested it, that leaves an error of about 2 meV per atom in an insulator, and up to 20 in a metal. Where both functionals give a crystal no moments and a gap of over 0.15 eV, and r²SCAN shows that the coarser mesh displaces its structure, that is corrected in the same way.", "caveats": ["Here k is in the reciprocal axes of the conventional cell. PBE0 is meant for wide gaps. In our tests, those that it put under 5 eV were 0.5 eV too wide on average, though ZnO's and AgCl's were a little too narrow.", "Spin–orbit coupling, which is left out, may narrow this gap. In our tests on 202 insulators with thallium, pooled over methods from PBE and r²SCAN to hybrids and G₀W₀, it took 0.15 eV off the gap in the median, and up to 1.0."]}, "structure": {"cell": {"a": 8.192, "c": 6.946}, "sites": [["Tl", "4c", 0, 0.5, 0], ["Cd", "2a", 0, 0, 0], ["Sn", "2b", 0, 0, 0.5], ["Se", "8i", 0.1696, 0.1696, 0.2671]], "relaxed_in": "PBE0", "starting_structure": "a calculated one, made by putting other elements into a structure from the Materials Project or the Crystallography Open Database and relaxing it with the learned potential PET-OMat", "before_relaxation": {"space_group": "I-42m", "cell": {"a": 8.253, "c": 7.038}, "sites": [["Tl", "4c", 0, 0.5, 0], ["Cd", "2a", 0, 0, 0], ["Sn", "2b", 0, 0, 0.5], ["Se", "8i", 0.1704, 0.1704, 0.2661]]}}, "values": {"volume_Å3_per_atom": 29.13, "density_g_per_cm3": 6.81, "formation_energy_eV_per_atom": -0.548, "band_gap_eV": 1.88, "least_direct_gap_eV": 1.88, "magnetic_order": "none"}, "notes_on_the_results": {"notes": ["Relaxed Tl₂CdSnSe₄: space group I-42m, 8 atoms in the primitive cell, 29.13 Å³ per atom, 6.81 g/cm³", "Neighbours: Tl has 8 Se (4 at 3.45 and 4 at 3.56 Å) and 2 Tl at 3.47 Å. Cd has 4 Se at 2.70 Å [CdSe₄ tetrahedron, angles 93 to 118°]. Sn has 4 Se at 2.55 Å [SnSe₄ tetrahedron, angles 101 to 114°]. Se has 1 Sn at 2.55 Å, 1 Cd at 2.70 Å (Sn–Se–Cd 83°) and 4 Tl (2 at 3.45 and 2 at 3.56 Å). The shortest Cd–Sn distance is 3.47 Å.", "Formation energy: −0.548 eV per atom, from hcp Tl (space group P6_3/mmc), hcp Cd (space group P6_3/mmc), grey Sn (space group Fd-3m) and trigonal Se (space group P3_121).", "Magnetism: no moments.", "r²SCAN had relaxed the crystal to 28.87 Å³ per atom.", "Band gap (PBE0): 1.88 eV, direct, at the zone-boundary point k = (1, 0, 0). Spin–orbit coupling, which is left out, may narrow this gap. In our tests on 202 insulators with thallium, pooled over methods from PBE and r²SCAN to hybrids and G₀W₀, it took 0.15 eV off the gap in the median, and up to 1.0. On this structure r²SCAN's gap is 1.08 eV, and direct. Here k is in the reciprocal axes of the conventional cell. PBE0 is meant for wide gaps. In our tests, those that it put under 5 eV were 0.5 eV too wide on average, though ZnO's and AgCl's were a little too narrow."]}, "run_times": {"this_calculation": ["The learned potential PET-MAD, first guess at the structure, which DFT may not use (8 atoms): 13 s on 4 vCPUs (AMD EPYC).", "r²SCAN single point, 3 runs (8 atoms): from 10 s (45 k-points, spin-polarised) to 17 s (6×6×6 k-mesh) on 4 vCPUs (AMD EPYC), summing to 38 s.", "r²SCAN relaxation, 2 runs (8 atoms, 5 steps): 9 s (45 k-points) and 48 s (192 k-points) on 4 vCPUs.", "PBE0 relaxation (8 atoms, 3×3×3 k-mesh, 4 steps): 45 s on 16 vCPUs (Intel Xeon).", "r²SCAN single point with band energies, 2 runs (8 atoms, 45 k-points): 14 s (bands at 34 k-points) and 16 s (bands at 3 k-points) on 4 vCPUs.", "PBE0 single point with band energies (8 atoms, 4×4×4 k-mesh, bands at 1 k-point): 39 s on 16 vCPUs (AMD EPYC).", "Together these used 32 vCPU-minutes."]}}